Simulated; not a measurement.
{"formula": "Cu2ZnO4", "space_group": "I4_1/amd", "property": "band gap under pressure", "method": {"name": "r²SCAN, from cells of slightly less and more volume with the shape and atoms relaxed, at 0 K", "program": "dft", "known_error": "In our tests of r²SCAN on nine mostly stiff crystals without moments, the gap's dE/d ln V was on average 1.0 eV from the measured one and its dE/dP 7 meV per GPa, though a soft crystal's error per GPa can be many times that."}, "notes": ["The remaining notes are on the crystal's structure and ground state.", "The gap of an oxide of Zn, Cd, In or tetravalent Sn in r²SCAN is often half the real one."], "caution": "Some of these results are doubtful; see the notes after them.", "values": {"gap_slope_with_pressure_meV_per_GPa": null, "gap_slope_with_log_volume_eV": null, "least_direct_gap_slope_with_log_volume_eV": 1.83, "hydrostatic_bulk_modulus_GPa": 81.5}, "structure": {"origin_choice": 2, "cell": {"a": 5.405, "c": 10.469}, "sites": [["Cu", "8c", 0, 0, 0], ["Zn", "4b", 0, 0.25, 0.375], ["O", "16h", 0, 0.0223, 0.7486]], "relaxed_in": "r²SCAN", "starting_structure": "a calculated one from the Materials Project"}, "ground_state": {"method": "r²SCAN", "program": "dft", "energy_above_hull_meV_per_atom": 36, "band_gap_eV": 0.66, "magnetic_order": "none"}, "notes_on_the_results": {"notes": ["With 2% less and more volume (steps of 0.02 in ln V), and the shape and atoms relaxed, the pressure changes by +1.78 and −1.48 GPa, which is a bulk modulus of 81.5 GPa. Each 1% of volume changes a by 0.10% and c by 0.80%.", "The r²SCAN gap changes by −25 meV when squeezed and by +17 meV when stretched. Those make no single slope. The squeezed side alone gives a dE/d ln V of 1.26 eV and the stretched side 0.84, and neither counts as a result.", "The least direct gap changes by −41 meV when squeezed and by +32 meV when stretched, so its dE/d ln V is 1.83 eV and its dE/dP is −22.4 meV per GPa.", "The remaining notes are on the crystal's structure and ground state.", "The crystal lies 36 meV per atom above another structure of this formula, one from the Materials Project in space group Fd-3m."]}, "run_times": {"this_property": ["r²SCAN relaxation in a fixed cell, 5 runs (14 atoms, 245 k-points): from 6 s (1 step) to 12 s (3 steps) on 16 vCPUs (AMD EPYC), summing to 44 s.", "r²SCAN single point with band energies, 3 runs (14 atoms, 147 k-points, bands at 43 k-points): 10 to 11 s each on 4 vCPUs (AMD EPYC), summing to 32 s.", "Together these used 14 vCPU-minutes."]}}